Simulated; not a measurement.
{"formula": "ZnMnO(PO4)", "space_group": "C2/c", "property": "dielectric response", "method": {"name": "r²SCAN+U (U = 1.7 eV on Mn) finite displacements for the vibrations and the Born charges, by forces and Berry phases, and HSE06 perturbation theory for the electronic permittivity, at 0 K, in its magnetic order", "program": "dft", "known_error": "In our tests of this method on magnetic insulators in which HSE06 gave a value, most of them with a U, the electronic permittivity was typically 5% from the measured one (12 crystals, whose mean errors reached 10%), and the static one typically 7% (15, many measured at room temperature, whose mean errors reached 21%)."}, "notes": ["Perturbation theory here doesn't take r²SCAN with spin, so the electronic permittivity is HSE06's, on the same structure.", "The indices and the reflectance, at normal incidence, hold well below the gap and above the vibrations, and the polarisability is by Clausius and Mossotti's relation. A single permittivity is a mean over directions, and the single index and the reflectance follow from the mean electronic permittivity. The principal indices are listed lowest first, and the birefringence is their spread.", "Tensors have x along a and y in the plane of a and b, and a Born tensor is that of the atom at its site's listed position, with a row for each direction of the field. An element's sites are numbered in the structure's order.", "The listed frequencies are harmonic, at Γ and transverse, with each degenerate set given once. Stability away from Γ wasn't calculated.", "The remaining notes are on the crystal's structure and ground state.", "In our tests on oxides, the gap in r²SCAN with a U missed measured ones by 0.5 eV on average, and was about as often too wide as too narrow.", "r²SCAN+U can choose the wrong magnetic order, or give one to a crystal that really has none."], "caution": "Some of these results are doubtful; see the notes after them.", "values": {"static_permittivity": 12.5, "electronic_permittivity": 3.57, "ionic_permittivity": 8.95, "refractive_index": 1.89, "principal_refractive_indices": [1.815, 1.828, 2.015], "birefringence": 0.2, "reflectance_below_the_gap": 0.095, "electronic_polarisability_Å3_per_formula_unit": 9.94, "static_permittivity_tensor": [[13.8, 0, -0.6], [0, 7.71, 0], [-0.6, 0, 16.1]], "electronic_permittivity_tensor": [[3.45, 0, -0.3], [0, 3.34, 0], [-0.3, 0, 3.91]], "born_charges_e": [{"site": "Zn", "mean": 2.29, "tensor": [[1.87, 0, -0.26], [0, 2.69, 0], [-0.26, 0, 2.3]]}, {"site": "Mn", "mean": 3.67, "tensor": [[3.81, -0.41, -0.4], [-0.04, 2.76, 0.54], [-0.34, 1.14, 4.46]]}, {"site": "P", "mean": 3.83, "tensor": [[3.64, 0, -0.06], [0, 4.1, 0], [-0.22, 0, 3.75]]}, {"site": "O1", "mean": -2.14, "tensor": [[-1.59, 0, 1.17], [0, -1.53, 0], [1.2, 0, -3.31]]}, {"site": "O2", "mean": -1.89, "tensor": [[-1.46, 0.33, 0.58], [0.36, -2.05, -0.64], [0.59, -0.63, -2.15]]}, {"site": "O3", "mean": -1.94, "tensor": [[-2.41, -0.52, -0.81], [-0.43, -1.96, -0.22], [-0.78, -0.31, -1.45]]}], "infrared_active_frequencies_cm-1": [81, 86, 146, 191, 214, 235, 244, 253, 263, 296, 304, 359, 389, 440, 521, 521, 537, 637, 657, 672, 923, 964, 1042, 1056], "permittivity_that_each_adds": [1.99, 2.27, 0.06, 0.29, 0.5, 0.51, 0.07, 0.35, 0.14, 0.72, 0.26, 0.01, 0.21, 0.03, 0.0, 0.03, 0.03, 0.12, 0.14, 0.6, 0.27, 0.01, 0.17, 0.16], "other_optical_frequencies_cm-1": [21, 92, 110, 141, 167, 200, 203, 299, 304, 317, 348, 471, 546, 553, 592, 658, 718, 916, 966, 1009, 1074], "highest_polar_longitudinal_frequency_cm-1": 1142}, "structure": {"cell": {"a": 7.172, "b": 8.32, "c": 6.834, "beta": 117.61}, "sites": [["Zn", "4e", 0, 0.3109, 0.25], ["Mn", "4a", 0, 0, 0], ["P", "4e", 0, 0.6339, 0.25], ["O", "4e", 0, 0.0851, 0.25], ["O", "8f", 0.0171, 0.2617, 0.5751], ["O", "8f", 0.1847, 0.4898, 0.8542]], "relaxed_in": "r²SCAN+U (U = 1.7 eV on Mn)", "starting_structure": "a calculated one from the Materials Project"}, "ground_state": {"method": "r²SCAN+U", "program": "dft", "energy_above_hull_meV_per_atom": 25, "magnetic_order": "antiferromagnetic"}, "notes_on_the_results": {"notes": ["Of the 8.95 that the ions add to the mean permittivity, 2.27 comes from the vibration at 86 cm⁻¹ (kinetic energy 63% Zn and 24% Mn), 1.99 from that at 81 cm⁻¹ (60% Zn and 21% O) and 0.72 from that at 296 cm⁻¹ (66% O and 32% Mn). The polar vibrations' mean frequency, weighted by what each adds and taken over inverse squares, is 116 cm⁻¹.", "The lowest optical vibration's kinetic energy is 51% Zn and 41% O, and the highest one's 58% O and 41% P.", "The lowest vibration at Γ, at 21 cm⁻¹, is too near zero to tell whether the crystal would distort.", "Where the gap without exact exchange is narrow or closed, as it is here, HSE06's electronic permittivity can be far off.", "The structure's symmetry forbids piezoelectricity.", "For comparison, the crystal was relaxed again and calculated wholly in PBEsol, with a U of 3.9 eV on Mn. Its volume there is 0.3% larger. Its gap on the k-mesh is then 0.89 eV. That gives a mean electronic permittivity of 4.36 and a static one of 13.9, with the lowest vibration at 21 cm⁻¹. That relaxation, and any run in PBEsol with phonons or Berry phases, count in this record's times, but not in its values."]}, "run_times": {"this_property": ["r²SCAN+U finite-difference Γ-point phonons with their ground state (32 atoms, 72 k-points, spin-polarised): 13 min on 16 vCPUs (AMD EPYC).", "r²SCAN+U single point with Berry-phase polarisation, 25 runs (32 atoms, 180 k-points, spin-polarised): 24 s to 3.7 min each on 16 vCPUs, summing to 47 min.", "HSE06 single point (32 atoms, 24 k-points, spin-polarised): 6.5 min on 16 vCPUs (AMD EPYC).", "HSE06 DFPT permittivity and Born charges with their ground state (32 atoms, 24 k-points, further k-points of its own for the field's response, spin-polarised): 7.0 min on 32 vCPUs (AMD EPYC).", "PBEsol+U single point, 2 runs (32 atoms, 32 k-points, spin-polarised): 24 to 25 s each on 4 vCPUs (AMD EPYC).", "PBEsol+U single point, 2 runs (32 atoms, spin-polarised): 18 s (120 k-points) and 21 s (128 k-points) on 16 vCPUs (AMD EPYC).", "PBEsol+U search for the lowest filling of the orbitals (32 atoms, 8 k-points, spin-polarised, light settings): 12 s on 4 vCPUs (AMD EPYC).", "PBEsol+U relaxation (32 atoms, 60 k-points, spin-polarised, 7 steps): 31 s on 16 vCPUs (AMD EPYC).", "PBEsol+U single point with band energies, 2 runs (32 atoms, 120 k-points, spin-polarised): 27 s (bands at 39 k-points) and 51 s (bands at 145 k-points) on 16 vCPUs (AMD EPYC).", "PBEsol+U DFPT Γ-point phonons, permittivity and Born charges with their ground state (32 atoms, 72 k-points, further k-points of its own for the field's response, spin-polarised): 3.9 min on 16 vCPUs (AMD EPYC).", "Together these used 23 vCPU-hours."]}}